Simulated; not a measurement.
{"formula": "Ca12Be17O29", "space_group": "F-43m", "property": "relaxed structure and formation energy", "method": {"name": "r²SCAN", "program": "dft", "known_error": "On oxides and halides in our tests, it missed measured formation enthalpies by 0.07 eV per atom and volumes by 1% on average. Its competing phases and elements may have used any of our builds. Put on one zero, their energies agreed within 0.13 meV per atom in nine of ten, but about one magnetic run in fifty ended in another state."}, "notes": ["The hull is built from a list of measured and predicted phases of these elements, in the same method. Most of those were relaxed by a learned potential and then loosely by DFT, which in a few left the potential's cell as it was.", "A label such as Ca1 counts that element's sites, in the structure's order.", "The formation energy is relative to fcc Ca, hcp Be and O₂ molecules.", "Our list of phases has no other structure of this formula, so none was compared.", "The gap in r²SCAN is typically 20 to 30% too narrow, by our tests."], "values": {"formation_energy_eV_per_atom": -3.056, "energy_above_hull_meV_per_atom": 21, "cohesive_energy_eV_per_atom": 6.02, "band_gap_eV": 4.05, "gap_is_direct": true, "least_direct_gap_eV": 4.05, "density_g_per_cm3": 2.68, "volume_Å3_per_atom": 11.75, "magnetic_order": "none", "dimensions_of_bonding": 3, "is_polar": false, "nearest_neighbours_Å": {"Be–O": 1.54, "Ca–O": 2.33}, "neighbours": {"Ca1": "6 O (2 at 2.33, 2 at 2.34 and 2 at 2.35 Å)", "Ca2": "8 O (4 at 2.44 and 4 at 2.52 Å) [CaO₈ cube]", "Be1 and Be5": "4 O at 1.64 to 1.67 Å [BeO₄ tetrahedron]", "Be2": "4 O (3 at 1.61 and 1 at 1.83 Å) [BeO₄ tetrahedron, uneven bonds, angles 103 to 115°]", "Be3": "4 O (3 at 1.55 and 1 at 2.26 Å) [BeO₄, with angles of 88 and 120°]", "Be4": "3 O at 1.54 Å [BeO₃ trigonal plane]", "O1": "8 Be (4 at 1.83 and 4 at 2.26 Å)", "O2": "2 Be at 1.66 and 1.67 Å (180° apart) and 3 Ca at 2.35 Å", "O3": "2 Be at 1.55 and 1.61 Å (98° apart) and 3 Ca (1 at 2.33 and 2 at 2.52 Å)", "O4": "2 Be at 1.54 and 1.64 Å (129° apart) and 3 Ca (1 at 2.34 and 2 at 2.44 Å)"}, "shortest_distances_of_other_pairs_Å": {"Be–Be": 2.39, "Ca–Be": 2.81, "Ca–Ca": 3.55}, "lowest_mixture_of_other_formulas": [{"formula": "BeO", "space_group": "P6_3mc", "share_of_atoms": 0.586, "formation_energy_eV_per_atom": -2.978, "structure_is_from": "the Materials Project"}, {"formula": "CaO", "space_group": "Fm-3m", "share_of_atoms": 0.414, "formation_energy_eV_per_atom": -3.219, "structure_is_from": "the Materials Project"}], "energy_above_that_mixture_meV_per_atom": 21}, "measured": ["Measured at an unlisted temperature: a = 14.023 Å (Harris and Yakel, Acta Crystallographica 20, 295, 1966; COD 2310400). The relaxed volume is 1.1% smaller. In the measured cell, the relaxed fractional coordinates put every atom within 0.17 Å of its measured place.", "Measured: volume 11.89 Å³/atom (diffraction)."], "structure": {"cell": {"a": 13.969}, "sites": [["Ca", "24f", 0.2065, 0, 0], ["Ca", "24g", 0.504, 0.25, 0.25], ["Be", "4a", 0, 0, 0], ["Be", "16e", 0.1744, 0.1744, 0.1744], ["Be", "16e", 0.3435, 0.3435, 0.3435], ["Be", "16e", 0.6585, 0.6585, 0.6585], ["Be", "16e", 0.8623, 0.8623, 0.8623], ["O", "4c", 0.25, 0.25, 0.25], ["O", "16e", 0.9309, 0.9309, 0.9309], ["O", "48h", 0.1135, 0.1135, 0.2508], ["O", "48h", 0.1142, 0.1142, 0.7493]], "relaxed_in": "r²SCAN", "before_relaxation": {"source": "a measured one from the Crystallography Open Database", "space_group": "F-43m", "cell": {"a": 14.023}, "sites": [["Ca", "24f", 0.2068, 0, 0], ["Ca", "24g", 0.504, 0.25, 0.25], ["Be", "4a", 0, 0, 0], ["Be", "16e", 0.1739, 0.1739, 0.1739], ["Be", "16e", 0.3368, 0.3368, 0.3368], ["Be", "16e", 0.6565, 0.6565, 0.6565], ["Be", "16e", 0.8638, 0.8638, 0.8638], ["O", "4c", 0.25, 0.25, 0.25], ["O", "16e", 0.9314, 0.9314, 0.9314], ["O", "48h", 0.1121, 0.1121, 0.2525], ["O", "48h", 0.1143, 0.1143, 0.7518]]}}, "notes_on_the_results": {"notes": ["DFT reaches this structure both by itself and after a learned potential has taken the relaxation's first steps. No distortion of lower symmetry was looked for, except any that an order of spins or orbitals brings, so the crystal may be unstable against one.", "Through its 6 O, Ca1 shares edges with 4 Ca and 3 Be, and corners with 4 Ca (Ca–O–Ca 120°) and 6 Be. Through its 8 O, Ca2 shares edges with 4 Ca and 8 Be, and corners with 8 Ca. Through their 4 O, Be1 and Be5 each share edges with 6 Ca, and corners with 4 Be (Be–O–Be 129 to 180°). Through their 4 O, Be2 and Be3 each share edges with 3 Ca and 3 Be, and corners with 3 Ca and 4 Be (Be–O–Be 109 to 180°). Through its 3 O, Be4 shares edges with 3 Ca, and corners with 3 Ca and 3 Be (Be–O–Be 129°).", "The relaxed crystal is itself among the listed phases, one from the Materials Project, and the Materials Project or the COD lists a sample in its space group.", "No moments survive from a start with parallel spins.", "The band gap is direct, at Γ."]}, "run_times": {"relaxation_and_ground_state": ["The learned potential PET-MAD, first guess at the structure, which DFT may not use (58 atoms): 24 s on 4 vCPUs (AMD EPYC).", "r²SCAN single point, 3 runs (58 atoms): from 10 s (16 k-points, spin-polarised) to 14 s (4×4×4 k-mesh) on 16 vCPUs (AMD EPYC), summing to 35 s.", "r²SCAN relaxation, 2 runs (58 atoms): 11 s (16 k-points, 6 steps) and 15 s (2×2×2 k-mesh, 5 steps) on 16 vCPUs (AMD EPYC).", "r²SCAN single point with band energies (58 atoms, 16 k-points, bands at 22 k-points): 22 s on 16 vCPUs (AMD EPYC).", "r²SCAN single point with band energies (58 atoms, 16 k-points, bands at 2 k-points): 21 s on 4 vCPUs (AMD EPYC).", "Together these used 25 vCPU-minutes."]}}